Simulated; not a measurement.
{"formula": "FeBr3", "space_group": "R-3", "property": "magnetic ground state among collinear orders", "method": {"name": "r²SCAN+U+rVV10 (U = 2.5 eV on Fe)", "program": "dft", "known_error": "On oxides and halides with a U in our tests, it told rightly whether a magnet has a net moment or is an antiferromagnet in 158 of 184, missed measured ordered moments by 0.3 μB on average, and gave an order to 10 of 11 that really have none. Its competing phases and elements may have used one too. Put on one zero, their energies agreed within 0.13 meV per atom in nine of ten, but about one magnetic run in fifty ended in another state."}, "notes": ["The moments are spins alone, and a site's is that within a sphere whose radius is about 0.4 of its atom's shortest bond.", "In our tests on five chlorides and bromides, the gap in r²SCAN with a U was up to 1.5 eV too narrow."], "caution": "Some of these results are doubtful; see the notes after them.", "structure": {"cell": {"a": 6.43, "c": 18.416}, "sites": [["Fe", "6c", 0, 0, 0.1664], ["Br", "18f", 0.0009, 0.3529, 0.4202]], "relaxed_in": "r²SCAN+U+rVV10 (U = 2.5 eV on Fe)", "starting_structure": "a calculated one from the Materials Project"}, "values": {"magnetic_order": "antiferromagnetic", "kind_of_order_is_decided_in_this_method": true, "net_moment_μB_per_formula_unit": 0.0, "site_moments_μB": {"Fe": [4.0, -4.0], "Br": [0.21, -0.21]}, "list_of_orders": [{"order": "the ground state's order (spins opposed in none of the Fe–Fe pairs at 3.71 Å and all at 6.16 Å)", "energy_meV_per_magnetic_atom": -7.0}, {"order": "spins opposed in 1/3 of the Fe–Fe pairs at 3.71 Å and none at 6.16 Å", "energy_meV_per_magnetic_atom": -2.8}, {"order": "spins opposed in 1/3 of the Fe–Fe pairs at 3.71 Å and all at 6.16 Å", "energy_meV_per_magnetic_atom": -2.6}, {"order": "parallel spins", "energy_meV_per_magnetic_atom": 0}, {"order": "spins opposed in all of the Fe–Fe pairs at 3.71 Å and all at 6.16 Å", "energy_meV_per_magnetic_atom": 9.0}]}, "ground_state": {"method": "r²SCAN+U+rVV10", "program": "dft", "energy_above_hull_meV_per_atom": 0}, "notes_on_the_results": {"notes": ["By their coarse meshes of k-points, the list's energies can be several meV off.", "Spins are parallel out to 3.71 Å, and opposed in all of the Fe–Fe pairs at 6.13 Å and in none at 6.43 Å. The spins form alternating (001) layers, 6.1 Å apart.", "This is the lowest state found from nine collinear starts. The list's distances and energies, per Fe, are from rougher runs with fewer k-points, on the structure relaxed from parallel spins. With the two compared states relaxed and with the full k-points, this state lies 7.3 meV per Fe below parallel spins. The list leaves out further states, from +2.6 up."]}}